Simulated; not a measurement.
{"formula": "InF3", "space_group": "R-3c", "property": "pair of antisites", "of": {"defect": "F and In on each other's sites", "ends_as": "another defect, in which an exchanged atom lies far from the site that it was given", "charge": 0}, "method": {"name": "r²SCAN supercell, relaxed in a fixed cell", "program": "dft", "known_error": "It wasn't checked against measurement; in our tests larger cells changed it by up to 0.52 eV, and may change it by more where the two atoms aren't neighbours or leave their sites."}, "notes": ["Two nearby atoms of unlike elements, from among F and In, were exchanged in a supercell of 64 atoms that repeats every 10.6 Å, and all atoms were relaxed in the fixed cell.", "Only the neutral defect was calculated, though in a crystal with a gap a charged one may cost less.", "The remaining notes are on the crystal's structure and ground state.", "The gap of a halide in r²SCAN is typically 25 to 35% too narrow, by our tests."], "caution": "Some of these results are doubtful; see the notes after them.", "values": {"energy_to_exchange_two_nearby_atoms_eV": 10.46}, "structure": {"cell": {"a": 5.294, "c": 14.604}, "sites": [["In", "6b", 0, 0, 0], ["F", "18e", 0.3667, 0, 0.25]], "relaxed_in": "r²SCAN", "starting_structure": "a measured one from the Crystallography Open Database"}, "ground_state": {"method": "r²SCAN", "program": "dft", "energy_above_hull_meV_per_atom": 0, "magnetic_order": "none"}, "notes_on_the_results": {"notes": ["The cheapest pair that stays exchanged is F–In (4.14 Å), whose exchange takes 10.46 eV.", "The exchanged In ends 1.6 Å and the exchanged F ends 1.3 Å from the site that it was given, so the energy is that of what the swap turns into, and not of a plain pair of antisites. The distances that shorten by 0.4 Å or more, to under 3.6 Å, are 1 F–In from 4.36 to 2.11 Å, 1 F–In from 3.13 to 2.12 Å, 1 F–In from 2.96 to 2.14 Å, 1 F–In from 3.82 to 2.31 Å, 1 In–In from 3.82 to 3.33 Å, 1 In–In from 3.91 to 3.44 Å and 13 more, which may include new bonds. In all, 3 F and 2 In move by 0.6 to 1.6 Å.", "The crystal's gap in r²SCAN is 5.13 eV, and the swap leaves 6.0 electrons in it, about 0.4 eV above the valence band, and 4.0 electrons in it, about 0.7 eV above the valence band, and 2.0 electrons in it, about 2.7 eV above the valence band, and 2.0 empty states in it, about 3.5 eV above the valence band. Further filled levels lie up to about 0.3 eV above the valence band.", "A learned potential (PET-OMat) finds that F–In (4.14 Å) goes back, so DFT started that pair from the undistorted crystal. F–In (2.08 Å) and F–In (3.82 Å) don't count, since on relaxing one of the two atoms goes back to its own site, or to another site of its element, or a like atom takes the site that it left. But the exchange of F–In (3.82 Å) then leaves another defect, with an atom of In 2.7 Å from the nearest In site. That takes only about 3.6 eV, on the relaxation's k-points and with no further check, so the crystal may disorder more easily than its swap suggests. The relaxation kept any symmetry that the pair has, which may be all that stops its atoms from going back."]}, "run_times": {"this_property": ["The learned potential PET-OMat, relaxations of a supercell with an antisite pair, 2 runs (64 atoms): 82 s (1 defect position) and 3.1 min (2 defect positions) on 16 vCPUs (AMD EPYC).", "r²SCAN relaxation in a fixed cell, 4 runs (64 atoms, 9 k-points): from 28 s (5 steps) to 2.0 min (28 steps) on 16 vCPUs (AMD EPYC), summing to 5.5 min.", "r²SCAN single point, 7 runs (64 atoms): from 23 s (16 k-points) to 35 s (9 k-points, spin-polarised) on 16 vCPUs (AMD EPYC), summing to 3.6 min.", "r²SCAN single point, 2 runs (8 atoms): 5 s (72 k-points) and 6 s (128 k-points) on 4 vCPUs (AMD EPYC).", "Together these used 3.6 vCPU-hours.", "Its runs, timed or not, include those on the perfect crystal."]}}